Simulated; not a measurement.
{"property": "core-level binding energies and their shifts (XPS)", "surface": "hydroxylated rutile SnO₂(110), with 4.7 terminal OH and 4.7 bridging OH per nm²", "species": "What this step leaves on the surface.", "step": "Surface group's replacement, on hydroxylated rutile SnO₂(110), with 4.7 terminal OH and 4.7 bridging OH per nm²: CF₃COOH replaces a surface OH with O₂CCF₃, releasing H₂O", "equation": "OH* + CF₃COOH → O₂CCF₃* + H₂O", "notation": "A star marks what is bound to the surface.", "molecules": ["CF₃COOH, trifluoroacetic acid", "H₂O, water"], "structure_from": "r²SCAN+rVV10 in our DFT code relaxed it, after a search with a learned potential. In that functional the step's energy is -0.38 eV, where a negative one is downhill. That doesn't show that the step occurs, and the product may have lower forms.", "series": ["Core levels after a step on several surfaces: CF₃COOH replaces a surface OH with O₂CCF₃, releasing H₂O, changing the surface", "Core levels after a step on hydroxylated rutile SnO₂(110), with 4.7 terminal OH and 4.7 bridging OH per nm²: HY replaces a surface OH with Y, releasing H₂O, changing the molecule HY"], "slab": "The slab was cut from the bulk crystal, with 4 trilayers, of which the lowest 2 are held. Water was split on it, at places that were sought with the learned potential PET-MAD and ranked in r²SCAN+rVV10. Its back has the same ending, which is held too. Here its cell has 109 O, 48 Sn, 23 H, 2 C and 3 F in all, on 1.29 nm², which makes 0.78 of the added species per nm². Binding on this face changes with the number of layers. On the bare slab, split water is bound about 0.1 eV (6%) more weakly than with five or six.", "definition": "A binding energy is the energy that takes one electron out of that atom's core shell, with the other electrons relaxed and the nuclei held, as in the main line of an X-ray photoelectron spectrum (XPS). It counts from the clean face's vacuum level, with the substrate's own lines held where they are on the clean face, as spectra are aligned in practice. A measured spectrum counts from the sample's Fermi level, and so lies several eV lower, so it's the distances between the lines here, the substrate's included, that compare with one. A shift is this line less the other, so that a positive one is a higher binding energy. Its initial-state part is the change in the depth of the shell's Kohn–Sham level without a hole, and its final-state part is the rest, which is negative where the hole is better screened. Satellites, multiplets and vibrations are left out.", "method": "Plane-wave PAW DFT in VASP 6.6.1, in r²SCAN, HSE06 and PBEsol, all on that one structure, with a cutoff of 450 eV, real-space projectors, Gaussian smearing of 0.05 eV, the Γ point, and the Coulomb kernel cut off across the vacuum. The PAW files are O, Sn_d, H, C and F. Each energy is the difference of two self-consistent total energies, with and without the hole (ΔSCF). The hole is spherical and has no spin, and the rest of the core is frozen. The runs have no spin. The electron leaves the slab. Our own classical correction turns the thin slab, with a hole in every cell, into a thick solid with one hole. It treats the hole as a charge in a layered dielectric (after Komsa and Pasquarello, Phys. Rev. Lett. 110, 095505, 2013), whose permittivity is the slab's own answer to a field in r²SCAN. With a hole the bands' fillings are held, with few or no empty bands, so VASP's warnings of too few bands and of their order are expected. The energy is minimised until a step gains under 3 meV, or for at most 16 steps (twice, if those still gain over 30), in PBEsol from the ground state's orbitals, and then in each other functional from the last one's. That aims at the state which grows out of the ground state, though where the hole pulls an empty level down, electrons can drift into it. Charges are Bader's, from critic2, and count the hole's own. They're only a rough guide to a shift, since a hole makes its atom's basin swell, and the border between two atoms of one element moves easily. So a species' gain of Bader electrons overstates what the hole draws from the slab, most of all where its atom is bonded to the surface. A bond here is a distance within about 0.4 Å of the sum of two covalent radii.", "scale": "The calculation gives only differences, so each functional is made to match one measured line of each element, which no shift depends on: O 1s at 539.9 eV in H2O gas (as given by Ozaki et al., 2016); F 1s at 694.31 eV in HF gas (as given by Beach, 1985); C 1s at 290.84 eV in CH4 gas (as given by Wang and Chong, 2025); Sn 3d5/2 at 484.9 eV from the Fermi level in white tin (as given by the X-Ray Data Booklet), with HSE06 made to match r²SCAN on SnMe4 gas instead. ", "known_errors": "Our lab check was on OH, water and small molecules on oxides, half of them on TiO₂. r²SCAN missed 14 measured shifts between two lines of one element in one sample by 0.30 eV on average, or 11% of their mean size (HSE06 by 0.31 eV and PBEsol by 0.29 eV), and by 1.1 at most, and had the right sign in 14 of the 14 of 0.2 eV or more. It missed 4 distances between lines of unlike elements by 0.34 eV on average, or 0.16% (HSE06 by 0.26 eV and PBEsol by 0.53 eV), and by 0.5 at most. That met our own marks. It had no case like this one, with such a species on this sort of substrate, so these values' errors may be larger. The scale of Sn is set in a metallic crystal, and carries over to other materials less well. On such scales r²SCAN's binding energies of gases were off from measurements by -0.1 to +0.1 eV for Sn, -1.2 to -0.3 eV for Ti, -1.1 to -0.3 eV for Cr, +0.3 to +0.4 eV for Fe and +0.2 to +0.9 eV for Co (at most 0.3%), and no other element was tested. A distance between such a line and another element's has that error too, and shifts between like compounds should be surer. On the molecules by which we chose the PAW files, r²SCAN's shifts differed on average from those of all-electron PySCF, whose whole core relaxes, by 0.03 eV for O (2%; 8 molecules; 0.05 eV in the final-state part alone), 0.03 eV for F (3%; 8 molecules; 0.01 eV in the final-state part alone), 0.05 eV for C (1%; 10 molecules; 0.03 eV in the final-state part alone) and 0.03 eV for Sn (1%; 5 molecules; 0.17 eV in the final-state part alone). In tests on a few insulators and semiconductors, a line moved by 0.03 eV on average and 0.16 at most with the holes twice as far apart, at the same coverage (21 holes, in PBEsol); by 0.03 eV on average and 0.10 at most with a thicker slab (9 holes, in PBEsol); by 0.01 eV on average and 0.08 at most with a finer k-mesh (15 holes, in PBEsol); by 0.03 eV on average and 0.13 at most with a cutoff of 600 eV and exact projectors (9 holes, in r²SCAN). Between our thin slabs of one compound, the distance of the substrate's own lines from each other varies by up to about 0.4 eV (0.7 in SrTiO₃). No shift of a surface species from a free molecule was checked against measurements, and such a one also has the error of the face's vacuum level. The lines are for this coverage, and include the field of the species in the other cells. In three PBEsol tests outside metals, a quarter of the coverage moved a line by 0.14 to 0.37 eV, or 14 to 27% of the species' change to the vacuum level. A line also depends on its structure: bonds 0.02 Å shorter moved one molecule's Hf 4f by 0.22 eV.", "substrate": {"about": "Its own lines are of a hole on one atom near the clean slab's middle, which is only 7 Å under its outermost atoms, moved by their initial-state shifts to the mean of that element's atoms there.", "binding_energy_eV": {"Sn 3d5/2": {"r²SCAN": 492.1, "HSE06": 492.29, "PBEsol": 491.76}, "O 1s": {"r²SCAN": 536.0, "HSE06": 536.03, "PBEsol": 535.94}}, "electronic_permittivity_in_the_slab's_middle_in_r²SCAN": 3.9, "change_of_the_vacuum_level_from_the_clean_face's_in_r²SCAN_eV": 0.45}, "lines": [{"line": "O 1s", "atom": "O1", "which_is": "O in C2F3O2, bonded to C, and to Sn of the surface", "atoms_like_it_with_itself": 1, "bond_lengths_ang": {"C": [1.28], "surface Sn": [2.08]}, "height_over_the_clean_face's_outermost_heavy_atom_ang": 0.1, "binding_energy_eV": {"r²SCAN": 537.59, "HSE06": 537.58, "PBEsol": 537.46}, "shifts": [{"from": "the substrate's own line", "eV": {"r²SCAN": 1.59, "HSE06": 1.55, "PBEsol": 1.52}, "initial-state_part_in_r²SCAN_eV": 0.46, "final-state_part_in_r²SCAN_eV": 1.13}, {"from": "free CF3COOH's O bonded to C", "eV": {"r²SCAN": -1.87, "HSE06": -1.91, "PBEsol": -2.02}, "initial-state_part_in_r²SCAN_eV": 0.02, "final-state_part_in_r²SCAN_eV": -1.89}], "in_r²SCAN": {"bader_charge_without_and_with_the_hole_e": [-1.25, -0.73], "species'_gain_of_bader_electrons_with_the_hole": 0.22, "correction_for_the_hole's_images_already_included_eV": 3.17}}, {"line": "F 1s", "atom": "F2", "which_is": "F in C2F3O2, bonded to C", "atoms_like_it_with_itself": 3, "bond_lengths_ang": {"C": [1.33]}, "height_over_the_clean_face's_outermost_heavy_atom_ang": 2.9, "binding_energy_eV": {"r²SCAN": 693.05, "HSE06": 693.1, "PBEsol": 692.92}, "shifts": [{"from": "free CF3COOH's F bonded to C", "eV": {"r²SCAN": -1.52, "HSE06": -1.52, "PBEsol": -1.62}, "initial-state_part_in_r²SCAN_eV": -0.6, "final-state_part_in_r²SCAN_eV": -0.92}], "in_r²SCAN": {"bader_charge_without_and_with_the_hole_e": [-0.66, 0.07], "species'_gain_of_bader_electrons_with_the_hole": 0.11, "correction_for_the_hole's_images_already_included_eV": 3.56}}, {"line": "C 1s", "atom": "C3", "which_is": "C in C2F3O2, bonded to 2 O and C", "atoms_like_it_with_itself": 1, "bond_lengths_ang": {"O": [1.22, 1.28], "C": [1.55]}, "height_over_the_clean_face's_outermost_heavy_atom_ang": 1.0, "doubt": "Its energy was slow to settle, probably as electrons drifted into a level that the hole pulls down. So every functional's value may include some or all of that transfer, and a measured line may be split, or lie higher. ", "binding_energy_eV": {"r²SCAN": 294.29, "HSE06": 294.62, "PBEsol": 293.98}, "shifts": [{"from": "free CF3COOH's C bonded to 2 O and C", "eV": {"r²SCAN": -2.11, "HSE06": -2.03, "PBEsol": -2.26}, "initial-state_part_in_r²SCAN_eV": -0.38, "final-state_part_in_r²SCAN_eV": -1.73}], "in_r²SCAN": {"bader_charge_without_and_with_the_hole_e": [1.78, 0.6], "species'_gain_of_bader_electrons_with_the_hole": 0.24, "correction_for_the_hole's_images_already_included_eV": 3.24}}, {"line": "O 1s", "atom": "O4", "which_is": "O in C2F3O2, bonded to C", "atoms_like_it_with_itself": 1, "bond_lengths_ang": {"C": [1.22]}, "hydrogen_bonds": ["accepted from O, 1.53 Å from the H"], "height_over_the_clean_face's_outermost_heavy_atom_ang": 1.2, "binding_energy_eV": {"r²SCAN": 537.4, "HSE06": 537.42, "PBEsol": 537.31}, "shifts": [{"from": "the substrate's own line", "eV": {"r²SCAN": 1.4, "HSE06": 1.38, "PBEsol": 1.37}, "initial-state_part_in_r²SCAN_eV": 0.08, "final-state_part_in_r²SCAN_eV": 1.32}, {"from": "free CF3COOH's O bonded to C", "eV": {"r²SCAN": -2.06, "HSE06": -2.08, "PBEsol": -2.17}, "initial-state_part_in_r²SCAN_eV": -0.36, "final-state_part_in_r²SCAN_eV": -1.7}], "in_r²SCAN": {"bader_charge_without_and_with_the_hole_e": [-1.19, -0.68], "species'_gain_of_bader_electrons_with_the_hole": 0.21, "correction_for_the_hole's_images_already_included_eV": 3.24}}, {"line": "C 1s", "atom": "C5", "which_is": "C in C2F3O2, bonded to 3 F and C", "atoms_like_it_with_itself": 1, "bond_lengths_ang": {"F": [1.33, 1.33, 1.35], "C": [1.55]}, "height_over_the_clean_face's_outermost_heavy_atom_ang": 2.2, "binding_energy_eV": {"r²SCAN": 297.25, "HSE06": 297.52, "PBEsol": 296.94}, "shifts": [{"from": "free CF3COOH's C bonded to 3 F and C", "eV": {"r²SCAN": -1.89, "HSE06": -1.86, "PBEsol": -1.97}, "initial-state_part_in_r²SCAN_eV": -0.68, "final-state_part_in_r²SCAN_eV": -1.21}], "in_r²SCAN": {"bader_charge_without_and_with_the_hole_e": [1.89, 0.94], "species'_gain_of_bader_electrons_with_the_hole": 0.14, "correction_for_the_hole's_images_already_included_eV": 3.44}}, {"line": "Sn 3d5/2", "atom": "Sn6", "which_is": "surface Sn bonded to 5 O, and to O of the species", "atoms_like_it_with_itself": 1, "bond_lengths_ang": {"O": [2.05, 2.05, 2.05, 2.07, 2.07], "species O": [2.08]}, "height_over_the_clean_face's_outermost_heavy_atom_ang": -2.0, "binding_energy_eV": {"r²SCAN": 492.41, "HSE06": 492.59, "PBEsol": 492.05}, "shifts": [{"from": "the substrate's own line", "eV": {"r²SCAN": 0.31, "HSE06": 0.3, "PBEsol": 0.28}, "initial-state_part_in_r²SCAN_eV": 0.17, "final-state_part_in_r²SCAN_eV": 0.14}], "in_r²SCAN": {"bader_charge_without_and_with_the_hole_e": [2.58, 2.9], "correction_for_the_hole's_images_already_included_eV": 2.91}}], "agreement_of_the_functionals": {"shifts_whose_sign_they_agree_on": 8, "shifts_whose_sign_they_disagree_on": 0, "their_mean_span": "0.10 eV, or 6% of the shifts' mean size"}, "clean_face's_top_atoms'_binding_energies_in_r²SCAN_eV": ["O bonded to H and Sn, 0.0 Å deep: 536.67", "Sn bonded to 6 O, 2.0 Å deep: 492.19", "O bonded to H and 2 Sn, 0.7 Å deep: 537.29", "O bonded to 3 Sn, 1.8 Å deep: 536.32", "O bonded to 3 Sn, 2.2 Å deep: 536.01", "O bonded to 3 Sn, 3.3 Å deep: 536.24"], "structure": {"about": "In Å, with z along the outward normal. The atoms with lines are numbered, and the rest of the species and the slab's nearest atoms follow.", "cell_ang": [[11.709, 0.0, 0.0], [4.018, 10.997, 0.0], [0.0, 0.0, 28.0]], "atoms": ["O1 0.00 0.00 0.00", "F2 -1.89 -0.88 2.79", "C3 -0.85 0.21 0.93", "O4 -1.61 1.16 1.08", "C5 -0.78 -0.86 2.05", "Sn6 -0.06 0.04 -2.08", "F -0.56 -2.08 1.57", "F 0.25 -0.54 2.86", "H -1.73 2.22 -0.03", "O -0.01 -0.02 -4.13", "O -2.10 0.24 -2.16", "O 0.46 2.03 -2.18", "O -0.63 -1.94 -1.97", "O 2.00 -0.10 -1.94", "O -2.01 2.82 -0.80", "H 2.03 1.67 0.43", "O -3.01 -1.33 -0.10", "H -4.01 0.12 -0.33", "H -3.55 -2.02 0.32", "Sn 2.54 1.91 -2.05", "Sn -2.71 -1.76 -2.04", "O 2.38 2.40 -0.10", "O 1.78 -2.58 -3.42", "O -4.53 0.85 -0.77", "O -0.68 -4.65 -0.78", "O 1.94 -2.82 -0.79"]}, "run_times": ["the ground state of a slab in VASP, in PBEsol and then r²SCAN and then HSE06, with its answer to a field (185 atoms): 5,067 s on 16 vCPUs (AMD EPYC).", "a core hole of a slab in VASP, in PBEsol and then r²SCAN and then HSE06, 6 runs (185 atoms): 2,928 to 4,361 s each on 16 vCPUs (AMD EPYC, Intel Xeon)."]}